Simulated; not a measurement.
{"formula": "LiAm(CN2)2", "space_group": "P2_1/m", "property": "refractive index and optical absorption", "method": {"name": "r²SCAN by independent particles, moved to HSE06's gap, without excitons, local fields, phonons or spin–orbit coupling", "program": "dft", "known_error": "In our test on PbTe, whose gap spin–orbit coupling nearly closes, this method falsely made it a solar cell of 28% efficiency."}, "notes": ["Spin–orbit coupling, which is left out, splits a partly filled f shell, and may change the gap and this spectrum markedly.", "The onsets share the error of HSE06's gap. We have no test on such magnets, and in our tests on four magnetic dioxides of actinides HSE06 missed the measured gap by 0.3 eV on average.", "Coordinates of k are in the reciprocal axes of the conventional cell.", "The remaining notes are on the crystal's structure and ground state.", "Nearly all the compounds of Am from which the hull is built are copies of like elements' compounds, so a missing competing phase is likelier than usual.", "A partly filled 5f shell has several states in r²SCAN, and a calculation can end in one that is up to 0.1 eV per atom above the lowest, with another gap and another ranking of the magnetic orders. In our tests against measurement, r²SCAN bound trivalent americium too weakly, by about 0.8 eV for each Am atom, and tetravalent by 0.4. So it can make americium divalent where it really isn't.", "The ground state's moments on americium are the spins alone, without the orbital moments that spin–orbit coupling brings. In trivalent americium, the usual kind, the orbital moment cancels the spin, so americium may really have no moment.", "r²SCAN puts the filled 5f levels of americium too high and the empty ones too low, so the real gap may be much wider than r²SCAN's.", "With spin–orbit coupling a gap in r²SCAN is usually too narrow, so it needn't be nearer the real one than the gap without.", "r²SCAN can choose the wrong magnetic order, or give one to a crystal that really has none."], "caution": "Some of these results are doubtful; see the notes after them.", "values": {"refractive_index_at_long_wavelengths": 2.18, "electronic_permittivity": 4.75, "refractive_index_at_589_nm": 2.51, "refractive_index_at_589_nm_by_polarisation": {"along b": 2.22, "at 22° from c": 2.57, "at 11° from a": 2.71}, "birefringence_at_long_wavelengths": 0.386, "birefringence_at_589_nm": 0.494, "abbe_number": null, "onset_of_direct_absorption_at_1_per_μm_eV": 2.2, "onset_above_band_gap_eV": 0.04, "onset_of_direct_absorption_at_10_per_μm_eV": 2.37, "direct_absorption_at_589_nm_per_μm": 0, "efficiency_of_an_ideal_solar_cell_0.5_μm_thick_by_direct_absorption_percent": 18.1}, "structure": {"cell": {"a": 5.447, "b": 3.605, "c": 10.027, "beta": 100.8}, "sites": [["Li", "2e", 0.0824, 0.25, 0.3513], ["Am", "2e", 0.5289, 0.25, 0.8081], ["C", "2e", 0.7151, 0.25, 0.4707], ["C", "2e", 0.9193, 0.25, 0.1091], ["N", "2e", 0.1441, 0.25, 0.1546], ["N", "2e", 0.6924, 0.25, 0.0682], ["N", "2e", 0.6972, 0.25, 0.3454], ["N", "2e", 0.746, 0.25, 0.5939]], "relaxed_in": "r²SCAN", "starting_structure": "a guess, made by putting other elements into another crystal's structure, with its cell estimated from like compounds, by learned potentials and a fit to DFT's volumes"}, "ground_state": {"method": "r²SCAN", "program": "dft", "energy_above_hull_meV_per_atom": 14, "magnetic_order": "ferromagnetic", "kind_of_order_is_decided_in_this_method": false}, "notes_on_the_results": {"notes": ["Spin–orbit coupling takes much of r²SCAN's gap, so this spectrum, which lacks it, may be far from the real one.", "Every transition is moved up by 2.02 eV, which makes the least direct gap 2.20 eV, as in HSE06. The band gap in HSE06 is 2.17 eV, and without phonons nothing is absorbed between the two.", "The transition across r²SCAN's least direct gap, at the zone-boundary point k = (0.5, 0, −0.5), is weak: its Kane energy 2|p|²/m is 0.09 eV, as a mean over polarisations. That is summed over the 2 transitions within about 0.03 eV of the lowest. The first transition at that point whose mean Kane energy is 1 eV or more lies 2.75 eV higher.", "The polarisations' onsets lie close together: their spread, from where one reaches 1 per μm to where all do, is 0.06 eV.", "Up to 9 eV, the mean ε₂, smoothed by 0.1 eV, has peaks of 3.1 at 2.6 eV, 1.4 at 3.9 eV and 1.2 at 5.1 eV.", "The mean index rises by 0.0425 from 656 to 486 nm, for an Abbe number of 35.6, which doesn't count, since the crystal absorbs at or near those wavelengths.", "Sunlight (AM1.5G) offers 11.2 mA/cm² above the band gap of 2.17 eV, of which a film 500 nm thick on a mirror, with no reflection at its front, absorbs 10.6. With only the radiative loss of a perfect absorber with that gap, a film's efficiency would be 18.1%. That is as uncertain as the absorption near the edge.", "The shift exceeds the gap that it corrects, so the strength of the absorption near the edge is uncertain. Where that absorption is strong, the index is uncertain too, even at long wavelengths. In a magnet one shift for all transitions is crude, and those within an ion's own shell, which colour many such crystals, are missing. Local fields, which are strong in a molecule or a molecular ion, would lower the index most along its bonds, and can halve the birefringence. With Am, spin–orbit coupling could lower the edge by anything from almost nothing to about 1.2 eV, and no value from this spectrum is corrected for that. If p, d or f levels of Am form a band edge, spin–orbit coupling mixes them, which can brighten a weak or forbidden transition, though not one that parity forbids. r²SCAN misplaces the f levels of Am, so the transitions from or to them are unreliable.", "The remaining notes are on the crystal's structure and ground state.", "The magnetic order is undecided, since the lowest states are too close to rank with confidence.", "The gap depends on the order: in r²SCAN and on the same k-points, another state, with opposed spins and no net moment, has a gap that is 0.14 eV wider."]}, "run_times": {"this_property": ["HSE06 single point with band energies, 2 runs (16 atoms, 36 k-points, bands at 9 k-points, spin-polarised): 6.4 to 7.6 min each on 16 vCPUs (Intel Xeon).", "PBEsol+U single point, 2 runs (16 atoms, 12 k-points, spin-polarised): 8 to 20 s each on 4 vCPUs (Intel Xeon).", "PBEsol+U search for the lowest filling of the orbitals (16 atoms, 12 k-points, spin-polarised, light settings): 82 s on 4 vCPUs (Intel Xeon).", "r²SCAN single point with independent-particle optics, 2 runs (16 atoms, 224 k-points, spin-polarised): 59 s (1 k-point for the optics, 43 empty bands) and 7.6 min (69 empty bands, k·p interpolation between the k-points) on 16 vCPUs (Intel Xeon).", "Together these used 6.1 vCPU-hours."]}}